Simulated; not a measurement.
{"formula": "Ca3Al2Si2", "space_group": "Immm", "property": "optical response and colour of a metal", "method": {"name": "r²SCAN", "program": "dft", "known_error": "In our tests on 21 metals, its reflectance near 633 nm missed the measured one by 4 percentage points in the median, but by 19 to 28 in copper, TiN and AuAl₂, and in an earlier test by 38 in VN."}, "notes": ["The spectrum is that of independent particles, without local fields or spin–orbit coupling. The free electrons' damping isn't calculated, but taken as 0.1 eV. The transitions between bands are smeared by 0.1 eV, and their lifetimes, which would smooth peaks and dips, are left out.", "A reflectance is a flat surface's at normal incidence, and the colour is that of its mirror reflection in daylight. They and ε are means over polarisations. The film is free-standing and has that mean ε, and the sunlight is AM1.5G. The sphere is far smaller than the wavelength, and a value for a range is a mean over photon energy.", "The lowest plasmon is taken as the first energy at which ε₁ rises through zero with an ε₂ under 2, or under 5 if that zero is sharp. The strongest peak of energy loss can lie far higher."], "values": {"unscreened_plasma_energy_of_free_electrons_eV": 2.62, "least_unscreened_plasma_energy_over_polarisations_eV": 0.96, "polarisation_of_plasmon_and_onset": "along a", "lowest_plasmon_eV": 0.74, "interband_onset_eV": 0.69, "width_of_clear_window_above_plasmon_eV": 0.0, "reflectance_percent": {"450 nm": 44, "550 nm": 44, "633 nm": 44, "650 nm": 44}, "permittivity_at_633_nm": {"ε1": 11, "ε2": 16}, "interband_ε2": {"0.5 eV": 2.9, "0.75 eV": 7.1, "1 eV": 12, "1.25 eV": 11, "1.5 eV": 8.4, "2 eV": 15, "3 eV": 12, "5 eV": 5.8}, "colour_CIELAB": {"L*": 72, "a*": -1, "b*": 0, "C*": 1}, "sunlight_absorbed_by_an_opaque_piece_percent": 58, "daylight_through_a_10_nm_film_percent": 27, "width_of_hyperbolic_range_eV": 0.37, "absorption_of_a_small_sphere_in_water_um2_per_um3": {"400 to 700 nm": 12, "700 to 1350 nm": 5.0}, "mean_interband_ε2_from_800_to_2500_nm": 9.1}, "structure": {"cell": {"a": 4.084, "b": 4.547, "c": 18.458}, "sites": [["Ca", "2a", 0, 0, 0], ["Ca", "4j", 0.5, 0, 0.1863], ["Al", "4i", 0, 0, 0.4315], ["Si", "4j", 0.5, 0, 0.3562]], "relaxed_in": "r²SCAN", "starting_structure": "a measured one from the Crystallography Open Database"}, "ground_state": {"method": "r²SCAN", "program": "dft", "energy_above_hull_meV_per_atom": 6, "magnetic_order": "none"}, "notes_on_the_results": {"notes": ["The free electrons' plasma energy is 2.62 eV (3.2 along a, 3.1 along b and 1.0 along c). The plasmon is given for light polarised along a, where the crystal conducts best. With the transitions between bands, the lowest plasmon lies at 0.74 eV, where that polarisation's ε₁ rises through zero and ε₂, with the free electrons' part, is 3.8. With such a loss a zero counts only if its width is under a fifth of its energy, and this one's is 0.13 eV, which depends on the assumed damping. By axis, the lowest plasmons are: 0.74 eV along a, none under 8 eV (a zero at 1.02 eV is too damped) along b and none under 8 eV (a zero at 0.17 eV is too damped) along c.", "Up to 8 eV, the mean ε₂ of the transitions between bands has local peaks of 13 at 1.1 eV and 18 at 2.4 eV. For light polarised along a, the ε₂ of the transitions between bands first reaches 1 at 0.69 eV. It is over 1 at the plasmon, so no clear window, in which it would stay under 1, opens there.", "At 633 nm, depending on the polarisation, it reflects 47% along a, 42% along b and 44% along c, a contrast of 6 points by the unrounded values.", "Between 0.5 and 5 eV, a small sphere of it in water absorbs with its most prominent peak at 0.69 eV, where its cross-section for each volume is 7.7 μm² per μm³ and ε is −3.0 + 4.1i for the polarisation that absorbs most. By 5 eV that cross-section has risen further, to 91. The sphere's plasmon needs ε₁ near −3.5 and a small ε₂.", "From 0.3 eV, the lowest energy that is looked at, to 0.67 eV the crystal is hyperbolic: ε₁ is negative for one polarisation and positive for another, and in both larger in size than ε₂. The loss matters least at 0.43 eV, where ε is −36 + 12i along a, −28 + 14i along b and 23 + 2.2i along c. Its upper end is set by the negative ε₁, where ε is −3.7 + 4.1i along a."]}, "run_times": {"this_property": ["r²SCAN single point with independent-particle optics (7 atoms, 392 k-points, 63 empty bands): 10 min on 4 vCPUs (AMD EPYC)."]}}